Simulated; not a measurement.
{"formula": "ZnPt3O6", "space_group": "Cmmm", "property": "doping limits", "method": {"name": "r²SCAN supercells of the charged native defects, at one k-point, corrected for their size, and set against HSE06's band edges", "program": "VASP 6.6.1, with our DFT code for the band edges and the permittivity, and pydefect 0.10.1 for the correction", "known_error": "Where two crystals' limits differed by 0.75 eV or more, the one with the lower value had reached the higher measured carrier density in 26 of 26 p-type pairs, mostly against three oxides, and 36 of 47 n-type ones, and in wide gaps the limits can be too hopeful by 0.7 eV or more."}, "notes": ["A limit is the Fermi level at which the first of these native defects costs nothing, and says nothing of whether a dopant dissolves or is shallow.", "The remaining notes are on the crystal's structure and ground state.", "The gap of an oxide of Zn, Cd, In or tetravalent Sn in r²SCAN is often half the real one."], "values": {"host_band_gap_eV": 1.23, "p_type_limit_above_valence_band_eV": -0.96, "n_type_limit_below_conduction_band_eV": 0.61, "growth_for_these_limits": "the one that needs the least gas"}, "structure": {"cell": {"a": 7.112, "b": 9.937, "c": 3.173}, "sites": [["Zn", "2a", 0, 0, 0], ["Pt", "2b", 0.5, 0, 0], ["Pt", "4f", 0.25, 0.25, 0.5], ["O", "4j", 0, 0.1493, 0.5], ["O", "8p", 0.211, 0.3722, 0]], "relaxed_in": "r²SCAN", "starting_structure": "a calculated one from the Materials Project"}, "ground_state": {"method": "r²SCAN", "program": "our DFT code", "energy_above_hull_meV_per_atom": 0, "magnetic_order": "none"}, "notes_on_the_results": {"notes": ["The limits are from vacancies of Zn, Pt and O; the vacancy of a whole PtO₄ group; interstitial Zn, Pt and O; the antisites Zn on Pt, Zn on O, Pt on Zn, Pt on O, O on Zn and O on Pt. Net charges are in brackets, with any spin. The elements' usual charges are no guide here, so each is taken with its electrons paired at growing charges of both signs, up to one that is too great for it, and beyond 4 only as far as its ions' full charges lead. Unpaired electrons are tried where one of those states has a level for them. A listed state needn't be the defect's stable one anywhere in the gap, and at a high charge may include carriers that the host traps beside it. A defect that rebuilds its bonds in a way that wasn't calculated may cost less, which would make a limit too hopeful. No group was calculated as an interstitial. The supercell has 80 atoms, and its images lie 9.5 Å apart. There, at one mean-value k-point, away from Γ, VASP relaxed 174 defect structures with PBEsol, and then, with r²SCAN, each defect's best at each charge that it held. A relaxation stops, often at its first step in the second functional, once it is predicted to gain under 4 meV more in the first or 8 meV in the second, and that gain is counted. One that runs out of steps may have up to 50 meV left. The size correction (after Kumagai and Oba) uses a static permittivity of 13.4 to 19.5 by axis.", "Aligned by the mean electrostatic potential, HSE06's valence-band top lies 0.41 eV below r²SCAN's, and its conduction-band bottom 0.31 eV above r²SCAN's, whose gap is 0.50 eV with the supercell's settings. These values leave out spin–orbit coupling, which narrows the ground state's gap by 0.07 eV. The chemical potentials are bounded by the crystal's competing phases, calculated in our DFT code with r²SCAN at 0 K, and by O₂ at 1000 K and 1 bar, with free energies from CODATA and the NIST-JANAF tables. Any lower form of its own formula is ignored.", "p-type limit: −0.96 eV, counted from the valence-band top into the gap, and so inside the band. Only with the Fermi level there would Pt on Zn (2+) cost nothing. This is with chemical potentials, counted from the elements at 0 K, of −2.22 eV for Zn, 0.00 eV for Pt and −1.05 eV for O, in equilibrium with elemental Pt and solid ZnO from the Materials Project. By these energies the crystal can't form from O₂ at 1000 K and 1 bar (−1.10 eV for O), so the growth that needs the least of that gas is taken, whether or not it is the best. For p-type doping it is usually the worst.", "In that growth, with the Fermi level at the valence-band top, the formation energies, in the order in which the donors would pin it, are 1.93 eV for Pt on Zn (2+), 1.30 eV for Pt on Zn (+, spin 1/2), 3.52 eV for interstitial O (2+), 3.78 eV for interstitial Zn (2+), 4.02 eV for interstitial Pt (2+), 4.98 eV for Zn on O (2+), 5.89 eV for Pt on O (2+), 7.64 eV for O on Zn (2+), 4.54 eV for Pt on O (+, spin 1/2), 4.86 eV for interstitial Pt (+, spin 1/2) and 4.89 eV for Zn on O (+, spin 1/2). Where a defect costs more at a greater charge, by these energies it never takes that charge with the Fermi level in the gap. Pt on Zn (2+) has 8 O at 2.07 to 2.51 Å, where Zn had 8 O at 2.17 to 2.42 Å.", "n-type limit: 0.61 eV, counted from the conduction-band bottom into the gap. With the Fermi level there, Zn on Pt (2−) costs nothing. This is in the same growth.", "In that growth, with the Fermi level at the conduction-band bottom, the formation energies, in the order in which the acceptors would pin it, are −1.21 eV for Zn on Pt (2−), −0.09 eV for the Zn vacancy (2−), 0.07 eV for the Pt vacancy (2−), 0.69 eV for the Pt vacancy (4−), 0.49 eV for the O vacancy (2−), 1.36 eV for the Pt vacancy (3−, spin 1/2), 0.66 eV for the O vacancy (−, spin 1/2), 4.36 eV for O on Pt (4−), 3.77 eV for O on Pt (3−, spin 1/2), 5.44 eV for Zn on O (4−), 2.89 eV for O on Zn (2−), 4.93 eV for Zn on O (3−, spin 1/2), 3.39 eV for the PtO₄ vacancy (2−), 3.61 eV for O on Pt (2−), 3.69 eV for interstitial O (2−), 4.44 eV for interstitial Zn (2−), 4.66 eV for Zn on O (2−), 6.71 eV for Pt on O (2−), 3.59 eV for O on Zn (−, spin 1/2), 3.95 eV for O on Pt (−, spin 1/2), 4.20 eV for interstitial O (−, spin 1/2), 4.35 eV for interstitial Zn (−, spin 1/2), 5.93 eV for Zn on O (−, spin 1/2) and 6.48 eV for Pt on O (−, spin 1/2). Where a defect costs more at a greater charge, by these energies it never takes that charge with the Fermi level in the gap. Zn on Pt (2−) has 6 O at 2.05 to 2.13 Å, where Pt had 6 O at 2.03 Å.", "The Zn vacancy (2+), the Zn vacancy (+), the Pt vacancy (2+), the Pt vacancy (+), the O vacancy (2+), the O vacancy (+), the PtO₄ vacancy (2+), the PtO₄ vacancy (+), interstitial Zn (4+), interstitial Zn (3+), interstitial Pt (4+), interstitial Pt (3+), interstitial O (4+), interstitial O (3+), Zn on Pt (2+), Zn on Pt (+), Zn on O (4+), Zn on O (3+), Pt on Zn (4+), Pt on Zn (3+), Pt on O (4+), Pt on O (3+), O on Zn (4+), O on Zn (+), O on Zn (3+), O on Pt (2+), O on Pt (+), the Zn vacancy (−), the Pt vacancy (−) and the PtO₄ vacancy (−) are left out, since each doesn't hold that charge here, and takes electrons from the valence band or from distant atoms. Interstitial O (+), the Zn vacancy (4−), the Zn vacancy (3−), the O vacancy (4−), the O vacancy (3−), the PtO₄ vacancy (4−), the PtO₄ vacancy (3−), interstitial Zn (4−), interstitial Zn (3−), interstitial Pt (2−), interstitial Pt (−), interstitial O (4−), interstitial O (3−), Zn on Pt (4−), Zn on Pt (3−), Pt on Zn (2−), Pt on Zn (−), Pt on O (4−), Pt on O (3−), O on Zn (4−), O on Zn (3−), O on Pt (6−) and O on Pt (5−) are left out, since each doesn't hold that charge here, and gives electrons to the conduction band or to distant atoms. Whether a defect holds a charge was tested only in PBEsol or r²SCAN, so a state that is left out might be held with the Fermi level between r²SCAN's band edge and HSE06's. The p-type limit lies beyond r²SCAN's own band edge, so such a state could pin the Fermi level sooner. A hole or an electron in a wide orbital that is made of a band's own states is taken to move with that band's edge from r²SCAN to HSE06. The formation energies above include that change, which is 0.31 eV for interstitial Pt (+, spin 1/2), 0.82 eV for interstitial O (2+), 0.82 eV for Pt on O (2+), 0.63 eV for Zn on O (4−), 0.94 eV for Zn on O (−, spin 1/2), 0.31 eV for Zn on O (3−, spin 1/2) and 0.63 eV for Pt on O (2−). Far inside a band, a charge state that wasn't calculated can form first. So may one that the defect doesn't hold at the band's edge. Such a limit can therefore be too hopeful, by up to about 1 eV."]}, "run_times": {"this_property": ["Our DFT code, r²SCAN single point (10 atoms, 105 k-points): 8 s on 4 vCPUs (AMD EPYC).", "Our DFT code, HSE06 single point with band energies (10 atoms, 150 k-points, bands at 4 k-points): 80 s on 16 vCPUs (AMD EPYC).", "Our DFT code, r²SCAN single point with band energies (10 atoms, 150 k-points, bands at 4 k-points): 10 s on 4 vCPUs (AMD EPYC).", "Our DFT code, r²SCAN DFPT Γ-point phonons, permittivity and Born charges with their ground state (10 atoms, 336 k-points, 1,344-point k-mesh for the density and further k-points of its own for the field's response): 2.2 min on 16 vCPUs (AMD EPYC).", "pydefect, finite-size charge corrections, 214 runs: 2 to 3 s each on 4 vCPUs, summing to 7.7 min.", "Its runs, timed or not, include those on the perfect crystal, and any on an element, but not those behind its hull of competing phases."]}}